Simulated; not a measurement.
{"formula": "TcAl6", "space_group": "Cmcm", "property": "surface energy and work function", "of": {"face": "(1 1 0)", "termination": "Al, with 2 Al at 0.80 Å beneath it as cut"}, "method": {"name": "r²SCAN on a slab", "program": "dft", "known_error": "In our r²SCAN tests, work functions were 0.2 eV too low on average and up to 0.7 (37 faces of 16 crystals), and five elements' mean surface energies within 21% of measurement; compounds' are untested."}, "notes": ["The surface stress is rough: in our test on one face of a metal, it went from 0.8 to 1.9 N/m with the mesh and the thickness.", "The cut isn't flat, but goes round some atoms.", "The cut breaks 35.6 Al–Al (2.52 to 2.96 Å) and 4.5 Tc–Al (2.58 Å) bonds per nm², for the two new faces together.", "The slab is bare and stoichiometric. A learned potential (PET-OMat) chose its cut and starting positions, from which r²SCAN relaxed it. A reconstruction may have been missed, and no other thickness was tried."], "structure": {"cell": {"a": 7.585, "b": 6.549, "c": 8.958}, "sites": [["Tc", "4c", 0, 0.0423, 0.25], ["Al", "8e", 0.1761, 0, 0], ["Al", "8f", 0, 0.3652, 0.1002], ["Al", "8g", 0.1815, 0.7083, 0.25]], "relaxed_in": "r²SCAN", "starting_structure": "a calculated one from the Materials Project", "slab": {"atoms": 42, "thickness_A": 14.9, "surface_cell": {"a": 5.01, "b": 8.96, "gamma": 90.0}}}, "values": {"surface_energy_J_per_m2": 1.38, "work_function_eV": 3.88, "tensile_surface_stress_averaged_over_directions_N_per_m": 0.3, "outer_atoms_move_out_from_slab_middle_A": {"Al": -0.35}}, "ground_state": {"method": "r²SCAN", "program": "dft", "energy_above_hull_meV_per_atom": 14, "magnetic_order": "none"}, "notes_on_the_results": {"notes": ["Another cut of this face gives 1.47 J/m²."]}, "run_times": {"this_property": ["The learned potential PET-OMat, first guess at the structure, which DFT may not use (14 atoms): 7 s on 4 vCPUs (Intel Xeon).", "The learned potential PET-OMat, screening and relaxations of candidate slabs, 3 runs (at most 112 atoms): from 60 s (1 face) to 4.3 min (12 faces) on 16 vCPUs (Intel Xeon), summing to 6.6 min.", "r²SCAN relaxation in a fixed cell, 6 runs (cell with vacuum): from 64 s (28 atoms, 64 k-points, 6 steps) to 1.9 min (42 atoms, 32 k-points, 7 steps) on 16 vCPUs, summing to 7.9 min.", "r²SCAN single point, 10 runs: from 5 s (14 atoms, 968 k-points) to 2.1 min (42 atoms, 66 k-points, cell with vacuum) on 16 vCPUs, summing to 9.0 min.", "Together these used 6.3 vCPU-hours.", "These runs were for 6 cuts of its faces together."]}}